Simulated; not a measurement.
{"formula": "FeSO4·H2O", "space_group": "C2/c", "property": "the elastic constants, and the bulk, shear and Young's moduli", "method": {"name": "small strains, starting from the crystal as relaxed in r²SCAN+D4", "program": "our DFT code", "run_in": "r²SCAN+D4", "as_run": ["Our DFT code strained the relaxed crystal, in r²SCAN+D4."], "by_quantity": ["bulk modulus: r²SCAN+D4, Hill's mean"], "in_general": "The cell is strained slightly along each independent direction, its atoms are relaxed, and the elastic constants are read from the stresses, in the ground state's own method and magnetic order. The moduli are Hill's means for a dense polycrystal at 0 K. They say how a perfect crystal gives at first, and nothing of when it yields or breaks. Our DFT code, VASP or ABINIT gives the forces and stresses, and our own scripts fit the constants to them. Outside our DFT code they also relax the atoms, and they correct VASP's stress for its cutoff."}, "notes": ["Our DFT code strained the relaxed crystal, in r²SCAN+D4."], "values": {"bulk_modulus_in_GPa": 55, "shear_modulus_in_GPa": 26, "Young's_modulus_in_GPa": 66}, "structure": {"cell": {"a": 6.99, "b": 7.569, "c": 7.551, "beta": 116.25}, "sites": [["Fe", "4c", 0.25, 0.25, 0], ["H", "8f", 0.0848, 0.0307, 0.706], ["S", "4e", 0, 0.4069, 0.25], ["O", "4e", 0, 0.8937, 0.25], ["O", "8f", 0.0143, 0.2972, 0.0962], ["O", "8f", 0.1925, 0.477, 0.8389]], "relaxed_in": "r²SCAN+D4", "starting_structure": "a measured one from the Crystallography Open Database"}, "notes_on_the_results": {"notes": ["Elastic constants in GPa (atoms relaxed under strains of about 1%, x along a and y in the plane of a and b): C₁₁ = 131, C₁₂ = 61.9, C₁₃ = 37.2, C₂₂ = 77.6, C₂₃ = 28.0, C₃₃ = 72.1, C₄₄ = 25.0, C₅₅ = 34.6, C₆₆ = 28.3, C₁₅ = −25.8, C₂₅ = −3.0, C₃₅ = −1.9, C₄₆ = 6.8.", "A polycrystal, by Hill's mean: bulk modulus 55.2 GPa, shear modulus 25.5 GPa, Young's modulus 66.4 GPa, Poisson's ratio 0.30.", "A scan of these strained cells with the program dftd4 found no sharp step in D4."]}, "run_times": {"this_calculation": ["Our DFT code, r²SCAN+D4 relaxation in a fixed cell for the elastic constants, 9 runs (36 atoms, 56 k-points, spin-polarised): from 22 s (5 steps) to 53 s (8 steps) on 16 vCPUs (AMD EPYC), summing to 5.6 min.", "dftd4, D4 dispersion coefficients under strain (36 atoms): 3 s on 4 vCPUs (Intel Xeon).", "Together these used 90 vCPU-minutes."]}}